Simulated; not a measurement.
{"formula": "USb2", "space_group": "P4/nmm", "property": "magnetic ground state among collinear orders", "method": {"name": "r²SCAN+rVV10", "program": "dft", "known_error": "On compounds of Ce, Yb and the actinides in our tests, it told rightly whether a magnet has a net moment or is an antiferromagnet in 29 of 41, and gave moments to 30 of 43 that have no magnetic order."}, "notes": ["The moments are spins alone, and a site's is that within a sphere whose radius is about 0.4 of its atom's shortest bond.", "A label such as Sb1 counts that element's sites, in the structure's order.", "The values with spin–orbit coupling rest on a further run, with no atom moved and the spins started along c. All the others leave it out.", "A partly filled 5f shell has several states in r²SCAN, and a calculation can end in one that is up to 0.1 eV per atom above the lowest, with another gap and another ranking of the magnetic orders. In our tests, r²SCAN's volumes for metals with moments on uranium ran from 4% too small to 7% too large.", "The moments on uranium are the spins alone, without the orbital moment, which opposes the spin and is usually as large or larger. The real moments on uranium, and their order, may be quite different, and in many such metals they vanish.", "The fillings of the 5f orbitals in these states weren't compared, so some of the difference between them may not be a coupling of the spins.", "DFT can miss strong correlation in the 5f bands of uranium, so the real states at the Fermi level may be quite different.", "r²SCAN+rVV10 can give a metal moments that are too large, or that the real one lacks, and can choose the wrong order."], "caution": "Some of these results are doubtful; see the notes after them.", "values": {"magnetic_order": "antiferromagnetic", "kind_of_order_is_decided_in_this_method": true, "net_moment_μB_per_formula_unit": 0.0, "site_moments_μB": {"U": [2.26, -2.26], "Sb1": [0.03, -0.03]}, "with_spin_orbit": {"sizes_of_spin_moments_μB": {"U": 2.04}}, "without_it_on_the_same_k_points": {"sizes_of_spin_moments_μB": {"U": 2.25}}, "list_of_orders_from_another_structure_or_filling": [{"order": "the ground state's order (spins opposed in half of the U–U pairs at 4.30 Å, half at 4.98 Å and half at 5.83 Å)", "energy_meV_per_magnetic_atom": -107}, {"order": "spins opposed in all of the U–U pairs at 4.30 Å, half at 4.98 Å and half at 5.83 Å", "energy_meV_per_magnetic_atom": -76}, {"order": "spins opposed in none of the U–U pairs at 4.30 Å, all at 4.98 Å and none at 5.83 Å", "energy_meV_per_magnetic_atom": -13.6}, {"order": "spins opposed in none of the U–U pairs at 4.30 Å, all at 4.98 Å and all at 5.83 Å", "energy_meV_per_magnetic_atom": -12.5}, {"order": "parallel spins", "energy_meV_per_magnetic_atom": 0}]}, "structure": {"origin_choice": 2, "cell": {"a": 4.316, "c": 8.841}, "sites": [["U", "2c", 0.25, 0.25, 0.2799], ["Sb", "2a", 0.75, 0.25, 0], ["Sb", "2c", 0.25, 0.25, 0.6392]], "relaxed_in": "r²SCAN+rVV10", "starting_structure": "a measured one from the Crystallography Open Database"}, "measured": ["The measured magnetic order is antiferromagnetic, with k = (0, 0, 1/2), by neutron diffraction, on a single crystal (Miao et al., arXiv:1906.09474, 2019).", "The measured ordered moment of its U atoms is 1.9 μB, at a low temperature, by neutron diffraction, on a single crystal (Miao et al., arXiv:1906.09474, 2019). In U the orbital moment opposes the spin and is often the larger, so the measured moment can't be compared with a calculated spin, and any nearness of the two is chance.", "A real order can be non-collinear, or repeat over a longer distance than any of the few arrangements that are calculated.", "An ordered moment that is measured by neutrons includes the orbital part, and in an antiferromagnet is lowered by zero-point fluctuations of the spins, while a calculated one is the spin within a sphere."], "ground_state": {"method": "r²SCAN+rVV10", "program": "dft", "energy_above_hull_meV_per_atom": 0}, "notes_on_the_results": {"notes": ["By their coarse meshes of k-points, the list's energies can be several meV off.", "Spins are opposed in half of the U–U pairs at 4.32 Å and in half at 4.95 Å. The spins form (100) layers 2.2 Å apart, two up and two down.", "This is the lowest state found from seven collinear starts. The list's distances and energies, per U, are from rougher runs with fewer k-points, on the structure to which parallel spins first relaxed. With the two compared states relaxed and with the full k-points, this state lies 40 meV per U below parallel spins. The list leaves out further states, from −5.4 up.", "Parallel spins gain 78 meV per U by a distortion that changes the crystal's symmetry, to which an opposed order led, and the comparison allows for that. Much of that gain may come from another filling of the f orbitals, and not from the atoms' moves.", "In its magnetic order, a distortion strains the crystal by up to 1.5% and shifts atoms by up to 0.02 Å, which is averaged out in the structure that is given.", "The list is from before parallel spins gained 78 meV per U, so its differences hold much of that gain, and aren't couplings of the spins."]}}